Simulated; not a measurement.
{"formula": "LiBaAlAs2", "space_group": "C2/m", "property": "refractive index and optical absorption", "method": {"name": "r²SCAN by independent particles, moved to HSE06's gap, without excitons, local fields, phonons or spin–orbit coupling", "program": "dft", "known_error": "In our tests on 54 crystals with direct gaps over 1.2 eV, it missed the refractive index measured below the gap by 3% on average, while Abbe numbers were about a quarter too high, and absorption near the edge was often only half the measured."}, "notes": ["The onsets share the error of HSE06's gap. In our tests on 150 semiconductors to which it gave 1 to 4 eV, HSE06 missed the measured gap by 0.3 eV on average, and was up to about 1 eV too narrow in ionic ones.", "Coordinates of k are in the reciprocal axes of the conventional cell."], "caution": "Some of these results are doubtful; see the notes after them.", "structure": {"cell": {"a": 13.433, "b": 4.198, "c": 10.174, "beta": 122.48}, "sites": [["Li", "4i", 0.1486, 0, 0.432], ["Ba", "4i", 0.3213, 0, 0.8544], ["Al", "4i", 0.468, 0, 0.3253], ["As", "4i", 0.054, 0, 0.8343], ["As", "4i", 0.3371, 0, 0.4238]], "relaxed_in": "r²SCAN", "starting_structure": "a calculated one from the Alexandria database"}, "values": {"refractive_index_at_long_wavelengths": 2.93, "electronic_permittivity": 8.6, "refractive_index_at_589_nm": 3.43, "refractive_index_at_589_nm_by_polarisation": {"along a": 3.22, "along b": 3.48, "perpendicular to the ab plane": 3.59}, "birefringence_at_long_wavelengths": 0.148, "birefringence_at_589_nm": 0.378, "abbe_number": null, "onset_of_direct_absorption_at_1_per_μm_eV": 1.46, "onset_above_band_gap_eV": 0.18, "onset_of_direct_absorption_at_10_per_μm_eV": 2.59, "direct_absorption_at_589_nm_per_μm": 3.8, "efficiency_of_an_ideal_solar_cell_0.5_μm_thick_by_direct_absorption_percent": 25.7}, "ground_state": {"method": "r²SCAN", "program": "dft", "energy_above_hull_meV_per_atom": 19, "magnetic_order": "none"}, "notes_on_the_results": {"notes": ["Every transition is moved up by 0.29 eV, which makes the least direct gap 1.39 eV, as in HSE06. The band gap in HSE06 is 1.28 eV, and without phonons nothing is absorbed between the two.", "The transition across r²SCAN's least direct gap, at a point near k = (0.77, 0, −0.13), is weak: its Kane energy 2|p|²/m is 0.41 eV, as a mean over polarisations. The first transition at that point whose mean Kane energy is 1 eV or more lies 1.50 eV higher.", "Some polarisation reaches 1 per μm at 1.39 eV, and at 1.92 eV all of them do, a spread of 0.53 eV. The first polarisation lies along b and the last at 14° from c, 90° apart.", "Up to 8 eV, the mean ε₂, smoothed by 0.1 eV, has a peak of 14 at 4.7 eV.", "Light of 589 nm lies above the direct gap, so the index there is the real part of a complex one, which we haven't tested and which can change fast with the wavelength. The mean index rises by 0.3479 from 656 to 486 nm, for an Abbe number of 7.0, which doesn't count, since the crystal absorbs at or near those wavelengths.", "Sunlight (AM1.5G) offers 36.2 mA/cm² above the band gap of 1.28 eV, of which a film 500 nm thick on a mirror, with no reflection at its front, absorbs 28.4 by direct transitions. With only the radiative loss of a perfect absorber with that gap, a film's efficiency would be 25.7%.", "Spin–orbit coupling, which is left out, narrows the band gap by 0.05 eV, and may move the onsets by as much.", "The remaining notes are on the crystal's structure and ground state.", "The crystal lies 19 meV per atom above another structure of this formula, one from our own calculations in space group I-4m2.", "At its size, the gap in r²SCAN is typically 20 to 40% too narrow, by our tests, and can be under half the real one."]}, "run_times": {"this_property": ["HSE06 single point with band energies (10 atoms, 81 k-points, bands at 8 k-points): 28 s on 16 vCPUs (Intel Xeon).", "r²SCAN single point with independent-particle optics (10 atoms, 81 k-points, 101 bands, k·p interpolation between the k-points): 88 s on 4 vCPUs (Intel Xeon).", "r²SCAN single point with independent-particle optics (10 atoms, 81 k-points, 1 k-point for the optics, 26 empty bands): 25 s on 4 vCPUs (Intel Xeon).", "Together these used 15 vCPU-minutes."]}}